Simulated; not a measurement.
{"subject": "Segregation of Cu in place of Co to the coincidence interface of Si-terminated CoSi2(111) with bcc Ta(110)", "series": ["Guests in place of Co at the coincidence interface of Si-terminated CoSi2(111) with bcc Ta(110), in which the guest changes", "Cu in place of Co at the interfaces of CoSi2 (fluorite), in which the other material or the faces that meet changes"], "method": "Plane-wave PAW r²SCAN, at a cutoff of 510 eV, with no spin–orbit coupling, zero-point energy or entropy. The periodic cell has 184 sites and one guest for every 1.22 nm² of the interface, 9.9 Å from its images. Its size is fixed, and its second interface, whose atoms are held, is 12.5 Å away across the CoSi2. The learned potential PET-MAD proposed forms at the interface from 40 starts. r²SCAN relaxed 6 of those forms, mostly the likeliest to be lowest. The perfect crystal, in a cell of 96 sites, was searched likewise. Throughout, the perfect crystal included, the guest replaces one Co atom. It may prefer another sort of site, which isn't compared here. A guest beside a vacancy wasn't tried, and a large one may lie lower there. Nor was it tried on the sites of the Ta or inside that, where it may lie lower. Relaxations ran to 0.015 eV/Å, looser than the program's default, on 4 k-points with a Gaussian smearing of 0.25 eV. Each energy is a single point on 23 k-points, at a smearing of 0.15 eV, with a search for lower electronic states, extrapolated to no smearing. In those the program solves a few k-points and interpolates to the rest, which isn't its default, and the search's trials take a coarser mesh. The other cells' meshes are about as dense. The other methods are such single points on r²SCAN's lowest structures, scaled to their own volume of CoSi2: PBEsol (390 eV, lengths × 0.9993) and RPBE (390 eV, lengths × 1.0144). Neighbours are an element's atoms up to 1.25 times as far as its nearest. A segregation energy is a form's energy less that of the guest's lowest form in the perfect crystal, so a negative one means that the interface binds it. Whether the guest would dissolve or precipitate isn't tested.", "known_errors": "In our tests on 6 cases at interfaces, twice the area moved the lowest segregation energy by 0.04 eV on average (8% of the mean size, and at most 0.11 eV), and the change in the work of separation by 0.07 eV on average (8% of the mean size, and at most 0.18 eV). Harder searches on other potentials found a form over 0.05 eV lower, in the bulk or at the interface, in none of 20 random cases, and on the faces in 4 of 20. None of those tests had a compound wire or SiO2. ", "lab_check": "Too few measurements could be compared to pass or fail our segregation energies at interfaces. Against the only one, a loosely measured enthalpy at Al's interface with Al₂O₃, r²SCAN bound the guest too weakly, by 57% of the measured size.", "clean_interface": {"method": "r²SCAN", "surface_cells_of_wire_and_partner": [5, 8], "angle_between_their_shortest_lattice_vectors_deg": 24.7, "wire_strain_percent": 0, "partner_principal_strains_percent": [0.5, -1.5], "wire_thickness_A": 12.5, "partner_thickness_A": 9.2, "wire_atoms_in_a_full_layer": 30, "wire_atoms_added_at_the_interface": 0, "wires_outer_layers": [{"atoms": 30, "spacing_from_the_partners_first_layer_A": 2.74}], "pairs_across_the_interface": {"Co-Ta": {"shortest_A": 2.75, "within_3.55_A": {"pairs_per_nm2": 21.3, "mean_A": 3.1}}, "Si-Ta": {"shortest_A": 2.46, "within_3.37_A": {"pairs_per_nm2": 26.2, "mean_A": 2.78}}}, "a_layer_of_the_wire": "It has 3 planes, over which its values are means. The outermost plane is 2.08 Å from the partner's first layer.", "work_of_separation_J_m2": 3.91, "work_of_parting_one_layer_within_the_wire_J_m2": 3.05, "found_by": "learned potentials' searches over translations and the number of the wire's formula units, with the lowest forms relaxed in r²SCAN. The orientation and termination were chosen, and the interface was kept sharp."}, "in_the_perfect_crystal": [{"form": "in place of Co", "r²SCAN": {"site_without_the_guest": {"neighbours": "8 Si at a mean 2.30 Å", "Voronoi_volume_A3": 10.6}, "guest_to_neighbours_A": {"Si": [2.37, 2.37, 2.37, 2.37, 2.37, 2.37, 2.38, 2.38]}, "guest_Voronoi_volume_A3": 11.6, "largest_move_of_the_host_A": 0.08, "guest_Bader_charge_e": -0.86}}], "at_the_interface": [{"form": "in place of Co, 1.4 Å from the plane (the roomiest site)", "such_places_per_nm2": 1.63, "r²SCAN": {"site_without_the_guest": {"neighbours": "7 Si at a mean 2.37 Å and 3 Ta at a mean 3.05 Å", "Voronoi_volume_A3": 12.4}, "guest_to_neighbours_A": {"Si": [2.39, 2.41, 2.42, 2.44, 2.46, 2.59, 2.73], "Ta": [2.8, 3.03, 3.05]}, "guest_Voronoi_volume_A3": 13.6, "largest_move_of_the_host_A": 0.16, "guest_Bader_charge_e": -0.5, "segregation_energy_eV": 0.05}}, {"form": "in place of Co, 1.4 Å from the plane", "such_places_per_nm2": 1.63, "r²SCAN": {"site_without_the_guest": {"neighbours": "7 Si at a mean 2.37 Å and 3 Ta at a mean 3.01 Å", "Voronoi_volume_A3": 12.2}, "guest_to_neighbours_A": {"Si": [2.33, 2.42, 2.43, 2.44, 2.44, 2.54, 2.73], "Ta": [2.79, 2.95, 3.06]}, "guest_Voronoi_volume_A3": 13.3, "largest_move_of_the_host_A": 0.12, "guest_Bader_charge_e": -0.56, "segregation_energy_eV": 0.12}}, {"form": "in place of Co, 1.6 Å from the plane", "such_places_per_nm2": 1.63, "r²SCAN": {"site_without_the_guest": {"neighbours": "7 Si at a mean 2.31 Å and 3 Ta at a mean 3.20 Å", "Voronoi_volume_A3": 11.7}, "guest_to_neighbours_A": {"Si": [2.27, 2.3, 2.36, 2.36, 2.4, 2.52, 2.59], "Ta": [2.81, 3.19, 3.49]}, "guest_Voronoi_volume_A3": 12.8, "largest_move_of_the_host_A": 0.15, "guest_Bader_charge_e": -0.68, "segregation_energy_eV": 0.27}}, {"form": "in place of Co, 1.5 Å from the plane", "such_places_per_nm2": 1.63, "r²SCAN": {"site_without_the_guest": {"neighbours": "7 Si at a mean 2.31 Å and 2 Ta at a mean 2.98 Å", "Voronoi_volume_A3": 11.7}, "guest_to_neighbours_A": {"Si": [2.28, 2.32, 2.36, 2.36, 2.39, 2.53, 2.58], "Ta": [2.76, 3.11, 3.44]}, "guest_Voronoi_volume_A3": 12.7, "largest_move_of_the_host_A": 0.16, "guest_Bader_charge_e": -0.7, "segregation_energy_eV": 0.29}}, {"form": "in place of Co, 2.2 Å from the plane (the tightest site)", "such_places_per_nm2": 1.63, "r²SCAN": {"site_without_the_guest": {"neighbours": "7 Si at a mean 2.23 Å", "Voronoi_volume_A3": 10.7}, "guest_to_neighbours_A": {"Si": [2.2, 2.21, 2.24, 2.26, 2.31, 2.31, 2.43], "Ta": [3.02]}, "guest_Voronoi_volume_A3": 11.2, "largest_move_of_the_host_A": 0.2, "guest_Bader_charge_e": -1.16, "segregation_energy_eV": 0.48}}], "lowest_form": {"segregation_energy_eV": {"r²SCAN": 0.05, "PBEsol": -0.03, "RPBE": -0.05}, "agreement": "In r²SCAN, PBEsol and RPBE the value is within 0.05 eV of zero."}, "cohesion": {"method": "The cell is parted between its two materials by 13 Å of vacuum, with a dipole correction, and relaxed. The change in the work of separation is the guest's energy on the faces less that in its lowest form at the interface (Rice and Wang's measure), so a positive one strengthens it and a negative one embrittles it. This is ideal brittle parting, with no plasticity, and it matters only as far as the guest gathers there. r²SCAN relaxed 2 of the potential's forms on the faces. The two materials stay joined at the cell's second interface.", "lab_check": "This sort missed its lab check, of the sign of a guest's effect on adhesion. With the guest in the lowest form that counted on either face, r²SCAN (in some cases r²SCAN+rVV10) had the right sign in 12 of 13 cases where it lowers a measured adhesion, and in 6 of 11 where it raises one (3 of 11 before we found values on oxides' faces unsound, and stopped counting them). With the guest kept on the wire's face those were 9 of 13 and 9 of 11. Most of the measurements are loose, and a bare face can be far more reactive than a real one.", "with_the_guest_on_the_face_of_the_wire": {"form": "in place of Co, 0.5 Å beneath the outermost plane of the face of CoSi2, though open to the vacuum", "r²SCAN": {"site_without_the_guest": {"neighbours": "7 Si at a mean 2.28 Å"}, "guest_to_neighbours_A": {"Si": [2.35, 2.36, 2.36, 2.4, 2.4, 2.4, 2.5]}, "largest_move_of_the_host_A": 0.16, "guest_Bader_charge_e": -0.56, "change_in_work_function_eV": -0.02, "segregation_energy_eV": -0.58}, "change_in_work_of_separation_eV_per_guest": {"r²SCAN": -0.63, "PBEsol": -0.54, "RPBE": -0.52}, "at_this_coverage": {"r²SCAN": {"J_m2": -0.08, "percent_of_the_clean_work": -2.1}}, "agreement": "The methods agree on the sign. In r²SCAN, PBEsol and RPBE it lowers the work of separation of the interface. They span 0.11 eV, or 17% of the largest."}, "with_the_guest_on_the_face_of_the_other_material": {"form": "1.9 Å beyond the outermost plane of the face of Ta, with one Co site left empty on the other face", "r²SCAN": {"site_without_the_guest": {"neighbours": "7 Si at a mean 2.28 Å"}, "guest_to_neighbours_A": {"Ta": [2.56, 2.56, 2.93, 2.97]}, "largest_move_of_the_host_A": 0.15, "guest_Bader_charge_e": -0.45, "change_in_work_function_eV": -0.19, "segregation_energy_eV": 0.49}, "change_in_work_of_separation_eV_per_guest": {"r²SCAN": 0.44, "PBEsol": 0.64, "RPBE": 0.22}, "at_this_coverage": {"r²SCAN": {"J_m2": 0.06, "percent_of_the_clean_work": 1.5}}, "agreement": "The methods agree on the sign. In r²SCAN, PBEsol and RPBE it raises the work of this parting, which isn't the easiest. They span 0.42 eV, or 66% of the largest."}, "notes_on_the_results": {"doubts": ["The clean CoSi2 parts more easily within itself, so this isn't where the joint would break, and its own atoms may also gain by staying on the other face."]}}, "structure": {"about": "The lowest form at the interface, relaxed in r²SCAN, in Å, from the guest outwards. The interface is normal to z.", "cell": [[-7.517, 6.51, 0.0], [-11.276, -6.51, 0.0], [-0.964, 0.366, 21.66]], "atoms": "Cu 0.00 0.00 0.00; Si -2.22 -0.87 0.21; Si 2.12 -1.10 0.36; Si 0.25 2.37 0.38; Si 0.16 -2.15 -1.14; Si -1.79 1.16 -1.22; Si 1.98 1.07 -1.27; Si 0.21 -0.01 -2.72; Ta 1.49 0.44 2.33; Ta -1.14 1.57 2.32; Ta -1.28 -1.30 2.45; Co -1.79 -3.06 -0.28; Ta 1.25 -2.51 2.37; Co -1.84 3.30 -0.09; Co 2.03 -3.22 -0.21; Co 3.83 0.16 -0.27; Co 1.83 3.29 -0.84; Co -3.84 0.06 -0.87; Co -1.60 1.11 -3.46; Co 0.21 -2.17 -3.38; Si 0.05 -4.14 0.35; Si -3.67 1.95 0.19; Co 2.08 1.03 -3.54; Si 3.56 2.41 0.17; Ta 1.85 3.28 2.28; Ta -3.82 0.04 2.28; Si -3.71 -2.20 -1.26; Si -1.72 3.26 -2.60; Si -1.71 -3.23 -2.65; Si -3.45 -0.06 -2.99; Si 3.90 -2.13 -1.10; Si -0.08 4.45 -1.07; Si 2.08 -3.26 -2.60; Si -1.63 -1.14 -4.28; Ta 0.11 -0.42 4.71; Si 3.95 0.02 -2.64; Ta 4.07 -0.83 2.38; Si 0.22 2.16 -4.32; Si 2.09 -1.13 -4.25; Si 2.19 3.20 -2.98; Ta -1.59 -4.09 2.36; Ta -0.79 4.40 2.33; Ta 0.34 2.42 4.68; Ta -3.68 2.90 2.45; Ta -2.49 0.79 4.69; Ta 4.38 1.96 2.45; Co 0.22 4.28 -3.28; Si -5.39 -0.96 0.33; Co -3.57 -2.23 -3.54; Ta -4.16 -2.79 2.30; Si 1.99 5.19 0.19; Si -3.57 -4.31 0.31; Co 3.96 -2.17 -3.36; Ta 2.91 1.19 4.71; Ta 2.68 -1.66 4.73; Si -1.75 -5.37 -1.09; Ta -0.15 -3.29 4.73; Si 5.69 -0.89 0.34; Ta -2.73 -2.06 4.70; Si -3.56 2.18 -4.17; Si -5.74 1.18 -1.06; Si 5.77 1.16 -1.10; Si 0.22 -4.35 -4.12; Si 3.91 4.41 -1.21; Si -1.64 1.04 -5.76; Si 0.24 -2.15 -5.71; Si 4.01 2.13 -4.27; Si 2.10 1.06 -5.82; Ta -2.23 3.64 4.73; Co -5.42 1.02 -3.28; Co -5.59 -3.23 -0.14; Co -1.68 -5.42 -3.36; Co 5.85 1.09 -3.37; Co -1.64 -1.11 -6.58; Co 4.03 4.37 -3.48; Si -5.46 -3.26 -2.65; Ta 1.95 6.15 2.45; Ta -6.44 1.13 2.33; Ta 3.15 4.05 4.70; Co 2.10 -1.11 -6.57; Si -5.42 -1.10 -4.31; Co 0.21 2.20 -6.66; Si -3.56 -4.38 -4.24; Ta 0.56 5.26 4.72; Si 0.21 4.33 -5.63; Ta -5.31 -0.83 4.67; Si -3.54 -2.19 -5.82; Si 2.07 5.44 -4.17; Ta 1.51 0.38 7.02; Ta -5.09 2.00 4.71; Si 3.94 -2.16 -5.67; Si 5.86 -1.09 -4.12; Ta -1.31 -1.24 7.02; Ta 5.50 -0.03 4.73; Ta -1.07 1.61 7.02; Ta 6.89 0.76 2.35; Si 0.24 -0.03 -7.36; Ta -6.79 -1.69 2.30; Ta -2.96 -4.91 4.72; Co -7.49 0.06 -0.08; Ta 1.26 -2.49 7.03; Co -3.59 2.11 -6.45; Co 7.68 0.03 -0.19; Co 0.25 -4.31 -6.41; Si -7.37 -0.01 -2.60; Si -5.43 1.08 -5.63; Si -1.76 3.28 -6.95; Ta 1.72 3.22 7.01; Ta 5.75 2.84 4.71; Co 4.00 2.14 -6.58; Si -1.70 -5.41 -5.67; Ta -3.92 -0.03 7.00; Si -3.48 -0.02 -7.35; Si 7.71 0.01 -2.58; Si -1.62 -3.31 -7.30; Ta 4.10 -0.84 7.04; Si 4.00 4.30 -5.76; Si 5.87 1.10 -5.70; Si 2.13 -3.28 -7.29; Ta -1.54 -4.09 7.04; Si 2.16 3.23 -7.34; Si 4.02 -0.05 -7.30; Ta -0.85 4.44 7.07; Ta -3.67 2.82 7.04; Ta 4.33 2.01 7.02; Ta -4.13 -2.87 7.01; Co -3.54 -4.36 -6.57; Co 2.04 5.37 -6.46; Co -5.43 -1.05 -6.66; Co 5.88 -1.05 -6.41; Si -1.57 -1.16 -8.85; Si 0.52 2.05 -8.88; Si 2.18 -1.18 -8.83; Ta -7.88 0.38 4.73; Ta 0.10 -0.40 9.38; Ta 1.97 6.07 7.04; Si -3.48 2.08 -8.72; Ta -2.47 0.71 9.27; Ta -6.49 1.19 7.07; Si -5.40 -3.28 -7.36; Si 0.37 -4.33 -8.69; Co -1.39 3.19 -9.08; Ta 0.27 2.48 9.41; Co 0.26 -0.04 -9.75; Ta 2.63 -1.60 9.29; Ta -6.71 -1.65 7.02; Ta 6.90 0.77 7.03; Ta 2.95 1.19 9.38; Si 4.06 2.09 -8.85; Ta -2.69 -2.06 9.38; Ta -0.11 -3.36 9.43; Si -7.40 0.03 -6.96; Si -1.57 1.30 -10.12; Si -5.12 -1.20 -8.88; Co -1.52 -3.45 -9.67; Ta -2.37 3.58 9.47; Co -3.36 -0.08 -9.86; Si 2.16 5.33 -8.72; Si -3.46 -4.44 -8.83; Si 0.25 -2.22 -10.25; Co 4.11 -0.19 -9.67; Si 2.26 0.86 -10.27; Ta 3.17 3.97 9.27; Co 2.27 -3.30 -9.80; Co 2.28 3.17 -9.86; Si 6.01 -1.08 -8.69; Si 7.77 -0.02 -7.29; Ta 0.63 5.30 9.43; Ta -5.37 -0.78 9.41; Ta -5.01 2.04 9.43; Ta -3.00 -4.85 9.29; Ta 5.53 -0.10 9.43; Si -3.38 -2.39 -10.27; Si 0.19 4.20 -10.27; Si 4.40 -2.43 -10.09; Ta 5.74 2.85 9.38; Co -7.03 -0.07 -9.08; Si -1.24 -5.69 -10.09; Si -5.45 0.94 -10.27; Si 4.07 4.55 -10.12; Co 5.90 3.21 -9.75; Si 5.89 1.04 -10.25; Ta -8.00 0.33 9.47; Co 7.90 -0.04 -9.80"}, "run_times": ["relaxations with the learned potential PET-MAD, which propose the guest's sites, 3 runs (96 to 184 atoms): 48 to 278 s each on 16 vCPUs (AMD EPYC, Intel Xeon).", "r²SCAN relaxation, 2 runs (96 atoms): 69 to 70 s each on 8 vCPUs (AMD EPYC).", "r²SCAN single point, with a search for lower electronic states, in the DFT code, 2 runs (96 atoms): 477 to 494 s each on 8 vCPUs (AMD EPYC).", "PBEsol stresses of the perfect crystal, for its lattice, in the DFT code (3 atoms): 6 s on 16 vCPUs (AMD EPYC).", "PBEsol single point, with a search for lower electronic states, in the DFT code, 2 runs (96 atoms): 176 to 219 s each on 8 vCPUs (AMD EPYC).", "RPBE stresses of the perfect crystal, for its lattice, in the DFT code (3 atoms): 6 s on 16 vCPUs (AMD EPYC).", "RPBE single point, with a search for lower electronic states, in the DFT code, 2 runs (96 atoms): 163 to 227 s each on 8 vCPUs (AMD EPYC).", "r²SCAN relaxation, 8 runs (184 atoms): 349 to 794 s each on 16 vCPUs (AMD EPYC, Intel Xeon, Intel Xeon 6975P-C).", "r²SCAN single point, with a search for lower electronic states, in the DFT code, 6 runs (184 atoms): 2,137 to 2,951 s each on 16 vCPUs (AMD EPYC, AMD EPYC 9755, Intel Xeon 6975P-C).", "PBEsol single point, with a search for lower electronic states, in the DFT code, 3 runs (184 atoms): 31 to 47 s each on one H100.", "PBEsol single point, with a search for lower electronic states, in the DFT code, 2 runs (184 atoms): 32 to 48 s each on one H200.", "RPBE single point, with a search for lower electronic states, in the DFT code, 3 runs (184 atoms): 47 to 55 s each on one H100.", "RPBE single point, with a search for lower electronic states, in the DFT code, 2 runs (184 atoms): 38 to 48 s each on one H200.", "r²SCAN relaxation (184 atoms): 28 s on one H200.", "r²SCAN relaxation, 3 runs (184 atoms): 21 to 28 s each on one H100.", "r²SCAN single point, with a search for lower electronic states, in the DFT code (184 atoms): 106 s on one H200.", "r²SCAN single point, with a search for lower electronic states, in the DFT code, 2 runs (184 atoms): 132 to 134 s each on one H100."]}